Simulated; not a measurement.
{"formula": "Mg2P2O7", "space_group": "C2/m", "property": "surface energy and band edges", "of": {"face": "(0 1 0)", "termination": "Mg, with 2 O at 0.29 Å beneath it as cut"}, "method": {"name": "r²SCAN on a slab, with HSE06 for the band edges that are marked so", "program": "dft", "known_error": "In our tests on ten faces, ionisation energies were on average 0.4 eV off in HSE06 and 0.8 in r²SCAN, and up to 1.1 and 1.7 too low (MgO), and seven faces' affinities 0.3 and 0.4 eV off on average, and up to 0.9 and 1.2; the surface energy is untested."}, "notes": ["The band edges are the crystal's own, and leave out the face's states in the gap.", "The cut breaks 14.1 Mg–O (2.05 Å) bonds per nm², for the two new faces together.", "The slab is bare and stoichiometric. A learned potential (PET-OMat) chose its cut and starting positions, from which r²SCAN relaxed it, with its middle held. A reconstruction may have been missed.", "The remaining notes are on the crystal's structure and ground state.", "The gap in r²SCAN is typically 20 to 30% too narrow, by our tests."], "caution": "Some of these results are doubtful; see the notes after them.", "structure": {"cell": {"a": 6.462, "b": 8.288, "c": 4.507, "beta": 103.66}, "sites": [["Mg", "4g", 0, 0.3121, 0], ["P", "4i", 0.2198, 0, 0.4065], ["O", "2c", 0, 0, 0.5], ["O", "4i", 0.3811, 0, 0.7131], ["O", "8j", 0.2264, 0.1524, 0.2203]], "relaxed_in": "r²SCAN", "starting_structure": "a calculated one from the Materials Project", "slab": {"atoms": 55, "thickness_A": 20.7, "surface_cell": {"a": 4.51, "b": 6.46, "gamma": 76.3}}}, "values": {"surface_energy_J_per_m2": 1.03, "ionisation_energy_eV": 6.86, "electron_affinity_eV": 0.52, "ionisation_energy_hse06_eV": 7.73, "electron_affinity_hse06_eV": 0.24, "gap_at_face_eV": 5.45, "filled_surface_states_above_valence_top_eV": 0.24, "empty_surface_states_below_conduction_bottom_eV": 0.65, "tensile_surface_stress_averaged_over_directions_N_per_m": 0.6, "outer_atoms_move_out_from_slab_middle_A": {"Mg": -0.28}}, "ground_state": {"method": "r²SCAN", "program": "dft", "energy_above_hull_meV_per_atom": 0, "magnetic_order": "none"}, "notes_on_the_results": {"notes": ["The lowest of the face's empty states lies only 1.17 eV under the vacuum level, and so may reach well outside the face.", "The gap is wider than any in our tests, so the band edges may be off by more than in those."]}, "run_times": {"this_property": ["The learned potential PET-OMat, first guess at the structure, which DFT may not use (11 atoms): 8 s on 4 vCPUs (Intel Xeon).", "The learned potential PET-OMat, screening and relaxations of candidate slabs, 3 runs (at most 128 atoms): from 87 s (1 face) to 7.4 min (14 faces) on 16 vCPUs (Intel Xeon), summing to 12 min.", "r²SCAN relaxation in a fixed cell, 6 runs (cell with vacuum): from 16 s (33 atoms, 12 k-points, 5 steps) to 25 s (55 atoms, 12 k-points, 8 steps) on 16 vCPUs (AMD EPYC), summing to 2.0 min.", "r²SCAN single point, 5 runs (cell with vacuum): from 11 s (33 atoms, 20 k-points) to 18 s (55 atoms, 16 k-points) on 16 vCPUs (AMD EPYC), summing to 70 s.", "r²SCAN single point, 7 runs: from 9 s (11 atoms, 100 k-points) to 37 s (33 atoms, 20 k-points, cell with vacuum) on 4 vCPUs (AMD EPYC), summing to 2.1 min.", "r²SCAN single point with band energies, 3 runs (cell with vacuum): from 28 s (44 atoms, 20 k-points, bands at 38 k-points) to 42 s (55 atoms, 16 k-points, bands at 29 k-points) on 16 vCPUs (AMD EPYC), summing to 1.7 min.", "r²SCAN single point with band energies, 2 runs (11 atoms, bands at 1 k-point): 6 s (48 k-points) and 6 s (75 k-points) on 4 vCPUs (AMD EPYC).", "HSE06 single point with band energies (11 atoms, 48 k-points, bands at 2 k-points): 10 s on 16 vCPUs (AMD EPYC).", "HSE06 single point, 3 runs (33 atoms, cell with vacuum): from 73 s to 4.7 min (both of those: 6 k-points) on 16 vCPUs (AMD EPYC), summing to 8.2 min.", "Together these used 6.8 vCPU-hours.", "These runs were for 3 cuts of its faces together."]}}